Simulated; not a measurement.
{"formula": "MgNi3C", "space_group": "Pm-3m", "property": "relaxed structure and ground state", "method": {"name": "vdW-DF-cx", "program": "VASP 6.6.1", "in_general": "The crystal is relaxed with density functional theory in VASP, a plane-wave PAW code, using vdW-DF-cx, a nonlocal van der Waals functional, with spin. DFT starts from a learned potential's guess (PET-MAD or PET-OMat) where that lies near the starting structure, and from the starting structure too where the guess goes far. A few collinear magnetic orders are tried wherever a moment survives, and the relaxation keeps the starting symmetry unless such an order lowers it. All this is at 0 K, for perfectly ordered crystals, without zero-point energy, spin–orbit coupling or a Hubbard U. VASP gives the energies, forces and stresses, and our own optimiser moves the atoms and the cell, with the stress corrected for the finite cutoff."}, "values": {"volume_Å3_per_atom": 10.85, "density_g_per_cm3": 6.5, "formation_energy_eV_per_atom": -0.154, "band_gap_eV": 0.0, "magnetic_order": "none"}, "structure": {"cell": {"a": 3.786}, "sites": [["Mg", "1a", 0, 0, 0], ["Ni", "3c", 0, 0.5, 0.5], ["C", "1b", 0.5, 0.5, 0.5]], "relaxed_in": "vdW-DF-cx", "starting_structure": "a calculated one from the Materials Project", "before_relaxation": {"space_group": "Pm-3m", "cell": {"a": 3.784}, "sites": [["Mg", "1a", 0, 0, 0], ["Ni", "3c", 0, 0.5, 0.5], ["C", "1b", 0.5, 0.5, 0.5]]}}, "notes_on_the_results": {"notes": ["Relaxed MgNi₃C: space group Pm-3m, 5 atoms in the primitive cell, 10.85 Å³ per atom, 6.50 g/cm³", "Neighbours: Mg has 12 Ni at 2.68 Å [cuboctahedron]. Ni has 2 C at 1.89 Å (180° apart), 4 Mg at 2.68 Å and 8 Ni at 2.68 Å. C has 6 Ni at 1.89 Å [CNi₆ octahedron]. The shortest Mg–Mg distance is 3.79 Å.", "Formation energy: −0.154 eV per atom, from hcp Mg (space group P6_3/mmc), ferromagnetic fcc Ni (space group Fm-3m) and graphite (space group P6_3/mmc).", "Magnetism: no moments. Weak ones appear on a coarse mesh of k-points, but not on the finest.", "Band gap (vdW-DF-cx): none, so it is a metal. The density of states at the Fermi level, averaged over about 0.1 eV, is 1.05 per eV per atom."]}, "run_times": {"this_calculation": ["VASP, vdW-DF-cx single point, 14 runs: from 20 s (5 atoms, 500 k-points, light settings) to 2.4 min (10 atoms, 250 k-points, spin-polarised, light settings) on 16 vCPUs, summing to 13 min.", "The learned potential PET-OMat, finite-difference Hessian to precondition DFT's relaxation, 2 runs (5 atoms): 9 to 12 s each on 4 vCPUs (AMD EPYC).", "VASP, vdW-DF-cx relaxation, 2 runs (5 atoms, 500 k-points, spin-polarised, 3 steps): 99 s to 2.4 min each on 16 vCPUs.", "VASP, vdW-DF-cx single point with band energies (5 atoms, 864 k-points, bands at 85 k-points): 60 s on 16 vCPUs (Intel Xeon).", "Together these used 4.9 vCPU-hours."]}}